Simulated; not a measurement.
{"formula": "Al2SbTe4", "space_group": "P4/nnc", "property": "refractive index and optical absorption", "method": {"name": "r²SCAN+rVV10 by independent particles, moved to HSE06's gap, without excitons, local fields, phonons or spin–orbit coupling", "program": "dft", "known_error": "In our tests on 54 crystals with direct gaps over 1.2 eV, it missed the refractive index measured below the gap by 3% on average, while Abbe numbers were about a quarter too high, and absorption near the edge was often only half the measured."}, "notes": ["If p, d or f levels of Sb and Te form a band edge, spin–orbit coupling mixes them, which can brighten a weak or forbidden transition, though not one that parity forbids.", "The onsets share the error of HSE06's gap. In our tests on 150 semiconductors to which it gave 1 to 4 eV, HSE06 missed the measured gap by 0.3 eV on average, and was up to about 1 eV too narrow in ionic ones.", "Coordinates of k are in the reciprocal axes of the conventional cell.", "The remaining notes are on the crystal's structure and ground state.", "The gap in r²SCAN+rVV10 is typically 20 to 30% too narrow, by our tests.", "With spin–orbit coupling a gap in r²SCAN+rVV10 is usually too narrow, so it needn't be nearer the real one than the gap without."], "caution": "Some of these results are doubtful; see the notes after them.", "structure": {"origin_choice": 2, "cell": {"a": 8.251, "c": 13.452}, "sites": [["Al", "4c", 0.25, 0.75, 0.75], ["Al", "4d", 0.25, 0.75, 0], ["Sb", "4e", 0.25, 0.25, 0.1367], ["Te", "16k", 0.0709, 0.5815, 0.1259]], "relaxed_in": "r²SCAN+rVV10", "starting_structure": "a guess, made by putting other elements into another crystal's structure, and relaxing or resizing it with learned potentials"}, "values": {"refractive_index_at_long_wavelengths": 3.22, "electronic_permittivity": 10.4, "refractive_index_at_589_nm": 4.28, "refractive_index_at_589_nm_by_polarisation": {"across c": 4.66, "along c": 3.4}, "birefringence_at_long_wavelengths": 0.427, "birefringence_at_589_nm": 1.265, "abbe_number": null, "onset_of_direct_absorption_at_1_per_μm_eV": 2.13, "onset_above_band_gap_eV": 0.21, "onset_of_direct_absorption_at_10_per_μm_eV": 2.23, "direct_absorption_at_589_nm_per_μm": 0.31, "efficiency_of_an_ideal_solar_cell_0.5_μm_thick_by_direct_absorption_percent": 18.0}, "ground_state": {"method": "r²SCAN+rVV10", "program": "dft", "energy_above_hull_meV_per_atom": 0, "magnetic_order": "none"}, "notes_on_the_results": {"notes": ["Every transition is moved up by 0.29 eV, which makes the least direct gap 2.07 eV, as in HSE06. The band gap in HSE06 is 1.92 eV, and without phonons nothing is absorbed between the two.", "The transition across r²SCAN+rVV10's least direct gap, at a point near k = (0.2, 0.2, 0), is weak: its Kane energy 2|p|²/m is 0.01 eV, as a mean over polarisations (0.02 across c and 0.00 along c). The first transition at that point whose mean Kane energy is 1 eV or more lies 0.32 eV higher.", "The polarisations' onsets lie close together: their spread, from where one reaches 1 per μm to where all do, is 0.07 eV.", "Up to 9 eV, the mean ε₂, smoothed by 0.1 eV, has peaks of 17 at 3.0 eV and 14 at 4.0 eV.", "Light of 589 nm lies above the direct gap, so the index there is the real part of a complex one, which we haven't tested and which can change fast with the wavelength. The mean index rises by 0.6392 from 656 to 486 nm, for an Abbe number of 5.2, which doesn't count, since the crystal absorbs at or near those wavelengths.", "Sunlight (AM1.5G) offers 16.5 mA/cm² above the band gap of 1.92 eV, of which a film 500 nm thick on a mirror, with no reflection at its front, absorbs 12.1 by direct transitions. With only the radiative loss of a perfect absorber with that gap, a film's efficiency would be 18.0%.", "Spin–orbit coupling, which is left out, narrows the least direct gap by 0.18 eV, and may move the onsets by as much. The absorption at 589 nm could then be much stronger.", "The remaining notes are on the crystal's structure and ground state.", "The ground state's band edges weren't searched for again with spin–orbit coupling, so its gap with that may be too wide."]}, "run_times": {"this_property": ["HSE06 single point with band energies (28 atoms, 8 k-points, bands at 5 k-points): 35 s on 32 vCPUs (AMD EPYC).", "r²SCAN+rVV10 single point with independent-particle optics (28 atoms, 36 k-points, 18-point k-mesh for the optics, 327 bands, k·p interpolation between the k-points): 56 s on 16 vCPUs (AMD EPYC).", "r²SCAN+rVV10 single point with independent-particle optics (28 atoms, 36 k-points, 1 k-point for the optics, 55 empty bands): 37 s on 16 vCPUs (AMD EPYC).", "Together these used 43 vCPU-minutes."]}}